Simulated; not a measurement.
{"material": "TiAl(101) on NaF(001) (rock salt structure)", "family": "metal films on oxides and halides", "design": {"metal": "TiAl(101)", "substrate": "NaF(001)"}, "interface": "TiAl(101) on NaF(001) (rock salt structure)", "metal_structure": "L1₀", "model": "A clean film on a clean face, at 0 K. It is strained to a common cell with at least six of its atoms to a layer, and never to a smaller one or a multiple of that, even where the two lattices match, so it usually meets the face at many different sites. The work of adhesion is the work to part them, or twice the metal's surface energy if that is less. The contact angle follows from it by the Young–Dupré equation.", "method": "r²SCAN+rVV10 with PAW at 450 eV, in the DFT code. The learned potential PET-MAD searched for the face's reconstruction and the film's placing, and DFT relaxed the lowest that it found, with the ceramic's lower half held and the film's outer layers rigid. There is no dipole correction. Each material's crystal and surface energy, and an insulator's band edges, were calculated once beforehand, and aren't among this design's timed runs.", "check_against_measurements": {"summary": "The work of adhesion was compared with published wetting, mostly read at second hand (Harding 1970, Ogino 1973, Li 1992, Gladkikh 2015, and others). Nearly all is of liquid drops, whose works were divided by 0.78, the median ratio of the liquids' measured tensions to the calculated surface energies. On 46 pairs, changes were 0.73 J/m² off, against 0.84 for predicting none, but changes of substrate alone were no better than predicting none, and Fe, Co and Ni on silica came out about 1 J/m² too low. So the least change is supported only for a change of metal. A single contact angle, fitted to all pairs, does better, at 0.60. Pairs that reacted in the laboratory were left out, though some are allowed here, such as Ti on MgO. The angle was not scored, and the height and the barrier are unchecked. Three pairs that were found later, on Y₂O₃ and BaTiO₃, were missed by 0.4 to 0.6 J/m², and leave those figures nearly as they are. Only 16 of the listed crystals were compared, so the rest are unchecked, as are films of Sb, Bi and compounds.", "properties": {"work of adhesion": {"bar": "missed, with an error in a change of 0.73 J/m² where at most 0.45 was allowed, and 73% of signs right where 80% were needed", "least_change_taken_as_resolved": "0.8 J/m²"}}, "failed": {"a work of adhesion's change between two substrates": "an error in a change of 0.68 J/m², against a bar of 0.45 and 0.60 for predicting no change"}}, "warnings": ["The film is perfectly ordered, and none of its elements is let gather at a face. Its contact angle is only formal."], "work_of_adhesion_J_per_m2": 0.47, "work_to_part_J_per_m2": 0.47, "work_to_part_before_sides_relax_J_per_m2": 1.13, "work_to_part_by_PET_MAD_J_per_m2": 0.39, "given_back_as_sides_relax_J_per_m2": {"film": 0.19, "ceramic": 0.47}, "contact_angle_degrees": 140, "metal_surface_energy_J_per_m2": 2.05, "ceramic_surface_energy_mean_of_both_faces_J_per_m2": 0.44, "first_layer_above_highest_ceramic_atom_angstrom": 2.22, "first_layer_to_nearest_ceramic_atom": {"Al–F": {"least_angstrom": 3.31, "mean_angstrom": 3.54, "film_atoms": 7, "film_atoms_near_the_least": 4, "near_means_within_angstrom": 0.35}, "Al–Na": {"least_angstrom": 3.23, "mean_angstrom": 3.33, "film_atoms": 7, "film_atoms_near_the_least": 7, "near_means_within_angstrom": 0.35}, "Ti–F": {"least_angstrom": 2.01, "mean_angstrom": 2.86, "film_atoms": 7, "film_atoms_near_the_least": 3, "near_means_within_angstrom": 0.35}, "Ti–Na": {"least_angstrom": 3.35, "mean_angstrom": 3.43, "film_atoms": 7, "film_atoms_near_the_least": 7, "near_means_within_angstrom": 0.35}}, "in_the_top_angstrom_of_a_cell_of_the_bare_face": "1 F and 1 Na", "area_angstrom2": 94.0, "film_principal_strains": [0.021, -0.0498], "angle_as_laid_between_film_shortest_in_plane_bond_and_face_shortest_repeat_degrees": 31.0, "k_mesh": [3, 3, 1], "electron_barrier_with_HSE06_edges_eV": 2.47, "ceramic_HSE06_gap_on_its_mesh_eV": 8.73, "barrier_range_over_the_middle_atoms_eV": 0.72, "barrier_definition": "The bulk's HSE06 conduction edge, lined up on the electrostatic potential at the slab's middle atoms, less the slab's r²SCAN+rVV10 Fermi level. The range is the span of those atoms' line-ups. That span is between single sites of a thin, relaxed slab, and isn't the mean's error. In 173 test designs the innermost atoms alone moved the mean by at most about 0.25 eV.", "bulk_HSE06_and_r2SCAN_edges_seconds_on_16_CPUs": 4, "crystals": ["TiAl is indexed in P4/mmm, with a = 2.806 Å, c = 4.057 Å, as DFT relaxed it. It started from the Materials Project's entry mp-1953, which PET-MAD relaxed first."], "structure_relaxed_by_PET_MAD": {"cell_angstrom": [[-9.696, 0.0, 0.0], [-3.232, -9.696, 0.0], [0.0, 0.0, 28.175]], "elements": ["F", "F", "F", "F", "F", "F", "F", "F", "F", "Na", "Na", "Na", "Na", "Na", "Na", "Na", "Na", "Na", "F", "F", "F", "F", "F", "F", "F", "F", "F", "Na", "Na", "Na", "Na", "Na", "Na", "Na", "Na", "Na", "F", "F", "F", "F", "F", "F", "F", "F", "F", "Na", "Na", "Na", "Na", "Na", "Na", "Na", "Na", "Na", "F", "F", "F", "F", "F", "F", "F", "F", "F", "Na", "Na", "Na", "Na", "Na", "Na", "Na", "Na", "Na", "Ti", "Ti", "Ti", "Ti", "Ti", "Ti", "Ti", "Al", "Al", "Al", "Al", "Al", "Al", "Al", "Ti", "Ti", "Ti", "Ti", "Ti", "Ti", "Ti", "Al", "Al", "Al", "Al", "Al", "Al", "Al", "Ti", "Ti", "Ti", "Ti", "Ti", "Ti", "Ti", "Al", "Al", "Al", "Al", "Al", "Al", "Al", "Ti", "Ti", "Ti", "Ti", "Ti", "Ti", "Ti", "Al", "Al", "Al", "Al", "Al", "Al", "Al"], "positions_angstrom": [[-8.078, -4.851, 5.5], [-8.078, -1.619, 5.5], [-4.846, -4.851, 5.5], [-4.846, -1.619, 5.5], [-8.078, -8.083, 5.5], [-11.31, -4.851, 5.5], [-1.614, -1.619, 5.5], [-4.846, -8.083, 5.5], [-11.31, -8.083, 5.5], [-9.695, -6.467, 5.533], [-9.695, -3.235, 5.533], [-6.463, -6.467, 5.533], [-6.463, -3.235, 5.533], [-6.463, -0.004, 5.533], [-3.231, -6.467, 5.533], [-3.231, -3.235, 5.533], [-3.231, -0.004, 5.533], [-9.695, -0.004, 5.533], [-9.696, -6.464, 7.819], [-9.696, -3.232, 7.819], [-6.464, -6.464, 7.819], [-6.464, -3.232, 7.819], [-6.464, 0.0, 7.819], [-3.232, -6.464, 7.819], [-3.232, -3.232, 7.819], [-3.232, 0.0, 7.819], [0.0, 0.0, 7.819], [-8.08, -4.848, 7.819], [-8.08, -1.616, 7.819], [-4.848, -4.848, 7.819], [-4.848, -1.616, 7.819], [-8.08, -8.08, 7.819], [-1.616, -4.848, 7.819], [-1.616, -1.616, 7.819], [-4.848, -8.08, 7.819], [-11.312, -8.08, 7.819], [-8.11, -4.861, 10.192], [-8.092, -1.577, 10.198], [-4.807, -4.82, 10.192], [-4.814, -1.619, 10.19], [-8.103, -8.057, 10.19], [-1.607, -4.842, 10.168], [-1.613, -1.624, 10.247], [-4.822, -8.105, 10.196], [-11.309, -8.059, 10.243], [-9.689, -6.469, 9.995], [-9.673, -3.208, 10.094], [-6.46, -6.454, 10.121], [-6.455, -3.225, 10.121], [-6.463, 0.007, 10.114], [-3.244, -6.47, 10.095], [-3.23, -3.215, 10.01], [-3.226, 0.01, 10.112], [0.003, 0.004, 10.05], [-9.748, -5.947, 13.529], [-9.707, -3.191, 12.316], [-6.576, -6.467, 12.377], [-6.305, -3.193, 12.377], [-9.768, -9.6, 12.366], [-3.18, -6.466, 12.319], [-3.045, -3.667, 13.485], [-6.378, -9.76, 12.361], [-3.226, -9.651, 13.301], [-7.992, -4.711, 12.536], [-7.997, -1.684, 12.542], [-4.884, -4.948, 12.544], [-4.932, -1.45, 12.539], [-7.98, -8.192, 12.532], [-1.573, -4.847, 12.382], [-1.572, -1.622, 12.672], [-4.907, -7.992, 12.527], [-11.358, -8.066, 12.65], [-12.892, -9.65, 15.319], [-10.08, -5.546, 15.463], [-10.583, -11.005, 15.862], [-7.758, -6.873, 15.791], [-8.288, -12.41, 15.81], [-15.181, -8.278, 15.867], [-15.7, -13.745, 15.431], [-12.657, -6.854, 15.661], [-13.099, -12.411, 15.665], [-10.372, -8.278, 15.752], [-10.797, -13.759, 15.701], [-8.039, -9.634, 15.636], [-5.29, -5.503, 15.715], [-15.422, -11.001, 15.76], [-10.999, -6.678, 18.038], [-11.478, -12.243, 18.083], [-8.726, -8.111, 18.043], [-9.181, -13.65, 18.063], [-6.404, -9.497, 18.068], [-13.316, -5.335, 18.008], [-13.757, -10.838, 18.017], [-13.525, -8.095, 18.009], [-14.019, -13.628, 17.928], [-11.264, -9.471, 18.021], [-8.499, -5.33, 17.988], [-8.936, -10.883, 18.05], [-6.171, -6.726, 18.058], [-16.307, -12.279, 18.006], [-11.944, -8.027, 20.367], [-12.406, -13.568, 20.367], [-9.636, -9.413, 20.367], [-6.866, -5.257, 20.367], [-7.327, -10.798, 20.367], [-14.253, -6.642, 20.367], [-14.714, -12.183, 20.367], [-14.484, -9.412, 20.367], [-11.713, -5.257, 20.367], [-12.175, -10.798, 20.367], [-9.405, -6.642, 20.367], [-9.867, -12.183, 20.367], [-7.096, -8.027, 20.367], [-17.254, -13.568, 20.367], [-12.841, -9.372, 22.675], [-10.07, -5.217, 22.675], [-10.532, -10.757, 22.675], [-7.762, -6.602, 22.675], [-8.224, -12.142, 22.675], [-15.149, -7.987, 22.675], [-15.611, -13.528, 22.675], [-12.61, -6.602, 22.675], [-13.072, -12.142, 22.675], [-10.301, -7.987, 22.675], [-10.763, -13.528, 22.675], [-7.993, -9.372, 22.675], [-5.223, -5.217, 22.675], [-15.38, -10.757, 22.675]]}, "structure_relaxed_by_DFT": {"cell_angstrom": [[-9.696, 0.0, 0.0], [-3.232, -9.696, 0.0], [0.0, 0.0, 28.175]], "elements": ["F", "F", "F", "F", "F", "F", "F", "F", "F", "Na", "Na", "Na", "Na", "Na", "Na", "Na", "Na", "Na", "F", "F", "F", "F", "F", "F", "F", "F", "F", "Na", "Na", "Na", "Na", "Na", "Na", "Na", "Na", "Na", "F", "F", "F", "F", "F", "F", "F", "F", "F", "Na", "Na", "Na", "Na", "Na", "Na", "Na", "Na", "Na", "F", "F", "F", "F", "F", "F", "F", "F", "F", "Na", "Na", "Na", "Na", "Na", "Na", "Na", "Na", "Na", "Ti", "Ti", "Ti", "Ti", "Ti", "Ti", "Ti", "Al", "Al", "Al", "Al", "Al", "Al", "Al", "Ti", "Ti", "Ti", "Ti", "Ti", "Ti", "Ti", "Al", "Al", "Al", "Al", "Al", "Al", "Al", "Ti", "Ti", "Ti", "Ti", "Ti", "Ti", "Ti", "Al", "Al", "Al", "Al", "Al", "Al", "Al", "Ti", "Ti", "Ti", "Ti", "Ti", "Ti", "Ti", "Al", "Al", "Al", "Al", "Al", "Al", "Al"], "positions_angstrom": [[-8.078, -4.851, 5.5], [-8.078, -1.619, 5.5], [-4.846, -4.851, 5.5], [-4.846, -1.619, 5.5], [-8.078, -8.083, 5.5], [-11.31, -4.851, 5.5], [-1.614, -1.619, 5.5], [-4.846, -8.083, 5.5], [-11.31, -8.083, 5.5], [-9.695, -6.467, 5.533], [-9.695, -3.235, 5.533], [-6.463, -6.467, 5.533], [-6.463, -3.235, 5.533], [-6.463, -0.004, 5.533], [-3.231, -6.467, 5.533], [-3.231, -3.235, 5.533], [-3.231, -0.004, 5.533], [-9.695, -0.004, 5.533], [-9.696, -6.464, 7.819], [-9.696, -3.232, 7.819], [-6.464, -6.464, 7.819], [-6.464, -3.232, 7.819], [-6.464, 0.0, 7.819], [-3.232, -6.464, 7.819], [-3.232, -3.232, 7.819], [-3.232, 0.0, 7.819], [0.0, 0.0, 7.819], [-8.08, -4.848, 7.819], [-8.08, -1.616, 7.819], [-4.848, -4.848, 7.819], [-4.848, -1.616, 7.819], [-8.08, -8.08, 7.819], [-1.616, -4.848, 7.819], [-1.616, -1.616, 7.819], [-4.848, -8.08, 7.819], [-11.312, -8.08, 7.819], [-8.11, -4.866, 10.139], [-8.092, -1.578, 10.138], [-4.8, -4.826, 10.137], [-4.809, -1.629, 10.138], [-8.099, -8.059, 10.14], [-1.605, -4.846, 10.119], [-1.607, -1.631, 10.171], [-4.815, -8.11, 10.138], [-11.302, -8.062, 10.177], [-9.68, -6.476, 10.024], [-9.668, -3.211, 10.081], [-6.454, -6.458, 10.105], [-6.453, -3.23, 10.103], [-6.452, -0.0, 10.105], [-3.24, -6.477, 10.084], [-3.229, -3.216, 10.029], [-3.223, 0.003, 10.104], [0.008, 0.001, 10.069], [-9.763, -5.966, 13.463], [-9.707, -3.194, 12.254], [-6.562, -6.477, 12.299], [-6.319, -3.204, 12.295], [-9.75, -9.598, 12.295], [-3.176, -6.486, 12.261], [-3.077, -3.681, 13.426], [-6.368, -9.788, 12.293], [-3.208, -9.678, 13.27], [-7.981, -4.714, 12.555], [-7.999, -1.679, 12.536], [-4.896, -4.961, 12.557], [-4.928, -1.478, 12.566], [-7.954, -8.204, 12.558], [-1.584, -4.848, 12.347], [-1.571, -1.642, 12.699], [-4.89, -8.008, 12.529], [-11.322, -8.055, 12.685], [-12.87, -9.645, 15.322], [-10.071, -5.537, 15.402], [-10.558, -10.994, 15.864], [-7.771, -6.854, 15.839], [-8.258, -12.415, 15.855], [-15.172, -8.262, 15.859], [-15.671, -13.725, 15.378], [-12.666, -6.865, 15.694], [-13.082, -12.393, 15.69], [-10.362, -8.261, 15.77], [-10.778, -13.734, 15.71], [-8.019, -9.614, 15.624], [-5.295, -5.497, 15.739], [-15.406, -11.006, 15.785], [-10.997, -6.668, 18.056], [-11.484, -12.227, 18.11], [-8.738, -8.126, 18.068], [-9.193, -13.664, 18.092], [-6.406, -9.512, 18.084], [-13.318, -5.335, 18.012], [-13.753, -10.829, 18.048], [-13.534, -8.093, 18.008], [-14.024, -13.62, 17.916], [-11.269, -9.465, 18.016], [-8.508, -5.324, 17.995], [-8.94, -10.89, 18.06], [-6.176, -6.737, 18.068], [-16.306, -12.284, 18.018], [-11.967, -8.033, 20.364], [-12.429, -13.574, 20.364], [-9.658, -9.418, 20.364], [-6.888, -5.263, 20.364], [-7.35, -10.803, 20.364], [-14.275, -6.648, 20.364], [-14.737, -12.188, 20.364], [-14.506, -9.418, 20.364], [-11.736, -5.263, 20.364], [-12.198, -10.803, 20.364], [-9.428, -6.648, 20.364], [-9.889, -12.188, 20.364], [-7.119, -8.033, 20.364], [-17.276, -13.574, 20.364], [-12.863, -9.378, 22.672], [-10.093, -5.222, 22.672], [-10.555, -10.763, 22.672], [-7.785, -6.608, 22.672], [-8.246, -12.148, 22.672], [-15.172, -7.993, 22.672], [-15.634, -13.533, 22.672], [-12.632, -6.608, 22.672], [-13.094, -12.148, 22.672], [-10.324, -7.993, 22.672], [-10.786, -13.533, 22.672], [-8.015, -9.378, 22.672], [-5.245, -5.222, 22.672], [-15.403, -10.763, 22.672]]}, "notes_on_the_results": {"warnings": ["The ceramic's top, from which the height is taken, is at its highest F, and 1.04 Å above the bare face's. Of the atoms in its outer 1 Å, 3 of 9 F have risen by 0.88 to 1.04 Å, 8 of 9 Na have risen by 0.15 to 0.30 Å and 6 of 9 F have sunk by 0.11 to 0.15 Å. The rest have kept their heights within 0.1 Å."]}, "run_times": ["search of a film's placings with PET-MAD (128 atoms): 154 s on 16 vCPUs (AMD EPYC).", "r²SCAN+rVV10 relaxation of a slab, 5 runs (56 to 128 atoms): 36 to 639 s each on 16 vCPUs (AMD EPYC, Intel Xeon).", "r²SCAN+rVV10 levels of a slab (128 atoms): 69 s on 16 vCPUs (AMD EPYC)."]}